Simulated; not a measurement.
{"formula": "Nb3Co3Ir2", "space_group": "Pmmm", "property": "plasma frequency and Fermi velocity", "method": {"name": "r²SCAN", "program": "The DFT code and BoltzTraP2 26.3.1", "known_error": "In our tests on 28 metals, its plasma frequencies missed the measured ones by 13% in the median and were mostly too high, most of all in the magnets Fe and FeSn, at 1.7 and 2.6 times the measured."}, "notes": ["BoltzTraP2 interpolated the bands from 1886 irreducible k-points. The sums over the Fermi surface are at 300 K, without spin–orbit coupling, averaged over magnetic domains. The plasma frequency is Drude's, unscreened. All electrons are taken to have one mean free path λ, which isn't calculated. Correlations that make electrons heavier are left out.", "These are the figures of the magnetic order that is given, and can change much with that order.", "The remaining notes are on the crystal's structure and ground state.", "r²SCAN puts the magnetic metals Cr, Fe and Co too low in energy beside many of their compounds, so one that has been made can seem unstable, most of all where that element is among its competing phases.", "r²SCAN can give a metal moments that are too large, or that the real one lacks, and can choose the wrong order."], "caution": "The crystal's structure or ground state is in some doubt; see the notes after the results.", "structure": {"cell": {"a": 3.739, "b": 3.839, "c": 7.891}, "sites": [["Nb", "1a", 0, 0, 0], ["Nb", "2r", 0, 0.5, 0.2747], ["Co", "1c", 0, 0, 0.5], ["Co", "1f", 0.5, 0.5, 0], ["Co", "1h", 0.5, 0.5, 0.5], ["Ir", "2s", 0.5, 0, 0.267]], "relaxed_in": "r²SCAN", "starting_structure": "a calculated one from the Alexandria database"}, "values": {"plasma_frequency_eV": 3.18, "rms_fermi_velocity_1e5_m_per_s": 2.82, "resistivity_times_mean_free_path_1e-16_ohm_m2": 16.3, "lowest_plasma_frequency_eV": 2.3, "highest_plasma_frequency_eV": 3.77, "resistivity_times_mean_free_path_along_best_axis_1e-16_ohm_m2": 12.0, "resistivity_times_mean_free_path_along_worst_axis_1e-16_ohm_m2": 29.7}, "ground_state": {"method": "r²SCAN", "program": "dft", "energy_above_hull_meV_per_atom": 81, "magnetic_order": "antiferromagnetic"}, "notes_on_the_results": {"notes": ["The plasma frequency is 3.77 eV along b, 3.30 along a and 2.30 along c, with a root mean square of 3.18. On their own k-mesh, these sums have 0.69 states per eV and atom at the Fermi level.", "The resistivity times λ is 12.0 × 10⁻¹⁶ Ω m² along b, 14.8 along a and 29.7 along c, with a harmonic mean of 16.3.", "The remaining notes are on the crystal's structure and ground state.", "In its magnetic order, a distortion strains the crystal by up to 0.3%, which is averaged out in the structure that is given."]}, "run_times": {"this_property": ["r²SCAN single point with band energies, 13 runs (16 atoms, 400 k-points, spin-polarised): from 65 s (bands at 108 k-points) to 2.3 min (bands at 320 k-points) on 16 vCPUs (AMD EPYC), summing to 20 min.", "BoltzTraP2, band interpolation and Boltzmann transport, 4 runs (16 atoms, 26 bands): from 5 s (108 irreducible k-points) to 26 s (1,886 irreducible k-points) on 4 vCPUs (AMD EPYC), summing to 45 s.", "Together these used 5.3 vCPU-hours."]}}